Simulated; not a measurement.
{"formula": "Sc7Si2Te2", "space_group": "Imm2", "property": "surface energy and work function", "of": {"face": "(0 1 0)", "terminations": ["ScTe2, with Sc at 1.82 Å beneath it as cut", "Sc, with Sc at 0.30 Å and Sc at 0.73 Å beneath it as cut"]}, "method": {"name": "r²SCAN on a slab", "program": "dft", "known_error": "In our r²SCAN tests on four faces of Fe and Ni, work functions were 0.25 to 1.0 eV too low, and Fe's mean surface energy matched measurement; other magnets' are untested."}, "notes": ["The slab was started in the crystal's magnetic order, and no other was tried at the face.", "The surface stress is rough: in our test on one face of a metal, it went from 0.8 to 1.9 N/m with the mesh and the thickness.", "The moments are sizes, for each element's outermost atoms, however deep those lie. Each is within a sphere whose radius is about 0.4 of its atom's shortest bond, so a change in that bond at the face changes the value by that alone.", "The cut breaks 17.0 Sc–Te (2.85 to 3.00 Å), 14.2 Sc–Sc (3.39 to 3.68 Å) and 2.8 Sc–Si (3.31 Å) bonds per nm², for the two new faces together.", "The slab's two sides differ, so its energy and stress are their means, and any pair of numbers is in the order of the terminations.", "The slab is bare and stoichiometric. A learned potential (PET-OMat) chose its cut and starting positions, from which r²SCAN relaxed it, with its middle held. A reconstruction may have been missed, and no other thickness was tried.", "The values leave out spin–orbit coupling.", "The remaining notes are on the crystal's structure and ground state.", "r²SCAN can give a metal moments that are too large, or that the real one lacks, and can choose the wrong order."], "caution": "The crystal's structure or ground state is in some doubt; see the notes after the results.", "structure": {"cell": {"a": 4.006, "b": 13.854, "c": 8.791}, "sites": [["Sc", "2a", 0, 0, 0], ["Sc", "4d", 0, 0.1312, 0.4034], ["Sc", "4d", 0, 0.3162, 0.6147], ["Sc", "4d", 0, 0.3475, 0.2439], ["Si", "4d", 0, 0.2341, 0.9238], ["Te", "2a", 0, 0, 0.661], ["Te", "2b", 0, 0.5, 0.7607]], "relaxed_in": "r²SCAN", "starting_structure": "a calculated one from the Alexandria database", "slab": {"atoms": 44, "thickness_A": 13.9, "surface_cell": {"a": 8.01, "b": 9.66, "gamma": 114.5}}}, "values": {"mean_surface_energy_J_per_m2": 0.82, "work_function_eV": [4.05, 3.41], "mean_tensile_surface_stress_averaged_over_directions_N_per_m": 1.0, "outer_atoms_move_out_from_slab_middle_A": [{"Sc": -0.46, "Te": {"least": 0.01, "greatest": 0.16}}, {"Sc": 0.01}], "moment_within_spheres_of_topmost_atoms_μB": [{"Sc": 0.06}, {"Sc": 0.0}], "their_moment_within_spheres_in_the_crystal_μB": [{"Sc": 0.38}, {"Sc": 0.07}]}, "ground_state": {"method": "r²SCAN", "program": "dft", "energy_above_hull_meV_per_atom": 35, "magnetic_order": "antiferromagnetic", "kind_of_order_is_decided_in_this_method": false}, "notes_on_the_results": {"notes": ["The remaining notes are on the crystal's structure and ground state.", "The magnetic order is undecided, since the lowest states are too close to rank with confidence."]}, "run_times": {"this_property": ["The learned potential PET-OMat, first guess at the structure, which DFT may not use (22 atoms): 12 s on 4 vCPUs (AMD EPYC).", "The learned potential PET-OMat, screening and relaxations of candidate slabs, 4 runs: from 58 s (at most 96 atoms, 1 face) to 3.6 min (at most 96 atoms, 12 faces) on 16 vCPUs (AMD EPYC), summing to 8.0 min.", "r²SCAN relaxation in a fixed cell, 3 runs (spin-polarised, cell with vacuum): from 4.3 min (66 atoms, 15 k-points, 6 steps) to 6.4 min (44 atoms, 25 k-points, 6 steps) on 16 vCPUs (AMD EPYC), summing to 15 min.", "r²SCAN single point, 6 runs (spin-polarised): from 2.8 min (44 atoms, 49 k-points, cell with vacuum) to 8.0 min (66 atoms, 28 k-points, cell with vacuum) on 16 vCPUs (AMD EPYC), summing to 31 min.", "Together these used 15 vCPU-hours.", "These runs were for 3 cuts of its faces together."]}}